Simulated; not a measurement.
{"formula": "Hf4C2BiTe", "space_group": "P-6m2", "property": "plasma frequency and Fermi velocity", "method": {"name": "r²SCAN", "program": "The DFT code and BoltzTraP2 26.3.1", "known_error": "In our tests on 28 metals, its plasma frequencies missed the measured ones by 13% in the median and were mostly too high, most of all in the magnets Fe and FeSn, at 1.7 and 2.6 times the measured."}, "notes": ["BoltzTraP2 interpolated the bands from 280 irreducible k-points. The sums over the Fermi surface are at 300 K, without spin–orbit coupling. The plasma frequency is Drude's, unscreened. All electrons are taken to have one mean free path λ, which isn't calculated. Correlations that make electrons heavier are left out."], "structure": {"cell": {"a": 3.484, "c": 13.578}, "sites": [["Hf", "2g", 0, 0, 0.3428], ["Hf", "2h", "1/3", "2/3", 0.1722], ["C", "2i", "2/3", "1/3", 0.2565], ["Bi", "1a", 0, 0, 0], ["Te", "1d", "1/3", "2/3", 0.5]], "relaxed_in": "r²SCAN", "starting_structure": "a calculated one from the Open Quantum Materials Database"}, "values": {"plasma_frequency_eV": 4.46, "rms_fermi_velocity_1e5_m_per_s": 6.75, "resistivity_times_mean_free_path_1e-16_ohm_m2": 17.0, "lowest_plasma_frequency_eV": 2.88, "highest_plasma_frequency_eV": 5.06, "resistivity_times_mean_free_path_along_best_axis_1e-16_ohm_m2": 12.9, "resistivity_times_mean_free_path_along_worst_axis_1e-16_ohm_m2": 46.4}, "ground_state": {"method": "r²SCAN", "program": "dft", "energy_above_hull_meV_per_atom": 33, "magnetic_order": "none"}, "notes_on_the_results": {"notes": ["The plasma frequency is 5.06 eV in the ab plane and 2.88 along c, with a root mean square of 4.46. On their own k-mesh, these sums have 0.30 states per eV and atom at the Fermi level.", "The resistivity times λ is 12.9 × 10⁻¹⁶ Ω m² in the ab plane and 46.4 along c, with a harmonic mean of 17.0."]}, "run_times": {"this_property": ["r²SCAN single point with band energies, 2 runs (8 atoms, 363 k-points): 16 s (bands at 63 k-points) and 22 s (bands at 120 k-points) on 4 vCPUs (AMD EPYC).", "r²SCAN single point with band energies, 3 runs (8 atoms, 363 k-points): from 17 s (bands at 280 k-points) to 35 s (bands at 320 k-points) on 16 vCPUs (AMD EPYC), summing to 77 s.", "BoltzTraP2, band interpolation and Boltzmann transport, 3 runs (8 atoms, 8 bands): from 7 s (120 irreducible k-points) to 9 s (280 irreducible k-points) on 4 vCPUs (Intel Xeon), summing to 25 s.", "Together these used 25 vCPU-minutes."]}}